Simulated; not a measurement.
{"formula": "LaCeBeN3", "space_group": "P2_1/m", "property": "relaxed structure and formation energy", "method": {"name": "r²SCAN", "program": "dft", "known_error": "On compounds other than oxides and halides in our tests, it missed measured formation enthalpies by 0.06 eV per atom and volumes by 1.6% on average. Its competing phases and elements may have used any of our builds. Put on one zero, their energies agreed within 0.13 meV per atom in nine of ten, but about one magnetic run in fifty ended in another state."}, "notes": ["A learned potential took the relaxation's first steps, and DFT finished it. No distortion of lower symmetry was looked for, except any that an order of spins or orbitals brings, so the crystal may be unstable against one.", "The hull is built from a list of measured and predicted phases of these elements, in the same method. Most of those were relaxed by a learned potential and then loosely by DFT, which in a few left the potential's cell as it was.", "A label such as N1 counts that element's sites, in the structure's order.", "Our list of phases has no other structure of this formula, so none was compared."], "values": {"formation_energy_eV_per_atom": -1.445, "energy_above_hull_meV_per_atom": 20, "cohesive_energy_eV_per_atom": 5.79, "band_gap_eV": 1.0, "gap_is_direct": false, "least_direct_gap_eV": 1.11, "density_g_per_cm3": 6.28, "volume_Å3_per_atom": 14.54, "magnetic_order": "none", "dimensions_of_bonding": 3, "is_polar": false, "nearest_neighbours_Å": {"Be–N": 1.68, "Ce–N": 2.33, "La–N": 2.53}, "neighbours": {"La": "7 N at 2.53 to 2.76 Å, 3 Be (1 at 2.92 and 2 at 2.94 Å), 4 La (2 at 3.43 and 2 at 3.96 Å) and 4 Ce (1 at 3.61, 2 at 3.72 and 1 at 3.81 Å) [1 more N at 3.32 Å]", "Ce": "6 N at 2.33 to 2.42 Å, 2 Be at 2.86 Å, 4 Ce (2 at 3.43 and 2 at 3.60 Å) and 4 La (1 at 3.61, 2 at 3.72 and 1 at 3.81 Å) [CeN₆ octahedron, angles 77 to 115°]", "Be": "4 N (1 at 1.68, 1 at 1.70 and 2 at 1.96 Å, the nearest two 120° apart) [BeN₄, with angles of 100, 108, 120 and 123°]", "N1": "3 Be (1 at 1.68 and 2 at 1.96 Å), 1 Ce at 2.35 Å and 2 La at 2.70 Å", "N2": "1 Be at 1.70 Å, 2 Ce at 2.41 Å and 3 La (1 at 2.53 and 2 at 2.76 Å)", "N3": "3 Ce (1 at 2.33 and 2 at 2.42 Å) and 2 La at 2.61 Å"}, "shortest_distances_of_other_pairs_Å": {"Be–Be": 2.35}, "lowest_mixture_of_other_formulas": [{"formula": "Ce3N4", "space_group": "R-3m", "share_of_atoms": 0.389, "formation_energy_eV_per_atom": -1.582, "structure_is_by_analogy": true}, {"formula": "LaN", "space_group": "I4mm", "share_of_atoms": 0.333, "formation_energy_eV_per_atom": -1.531, "structure_is_from": "our own calculations"}, {"formula": "Be3N2", "space_group": "Ia-3", "share_of_atoms": 0.278, "formation_energy_eV_per_atom": -1.219, "structure_is_from": "the Materials Project"}], "energy_above_that_mixture_meV_per_atom": 20}, "structure": {"cell": {"a": 6.984, "b": 3.428, "c": 7.403, "beta": 100.1}, "sites": [["La", "2e", 0.2145, 0.25, 0.1714], ["Ce", "2e", 0.1887, 0.25, 0.6537], ["Be", "2e", 0.6005, 0.25, 0.0715], ["N", "2e", 0.4921, 0.25, 0.8504], ["N", "2e", 0.8467, 0.25, 0.1254], ["N", "2e", 0.8509, 0.25, 0.5808]], "relaxed_in": "r²SCAN", "before_relaxation": {"source": "a calculated one from the Alexandria database", "space_group": "P2_1/m", "cell": {"a": 6.99, "b": 3.434, "c": 7.408, "beta": 99.77}, "sites": [["La", "2e", 0.2137, 0.25, 0.1699], ["Ce", "2e", 0.1891, 0.25, 0.653], ["Be", "2e", 0.6003, 0.25, 0.0729], ["N", "2e", 0.4925, 0.25, 0.8502], ["N", "2e", 0.8474, 0.25, 0.1257], ["N", "2e", 0.8513, 0.25, 0.5821]]}}, "notes_on_the_results": {"notes": ["Through its 7 N, La shares faces with 2 La, edges with 2 La, 4 Ce and 3 Be, and corners with 6 Ce and 3 Be. Through its 6 N, Ce shares edges with 4 La, 4 Ce and 2 Be, and corners with 6 La and 1 Be. Through its 4 N, Be shares edges with 3 La, 2 Ce and 2 Be, and corners with 3 La, 1 Ce and 2 Be (Be–N–Be 123°).", "The formation energy is relative to double hcp La, fcc Ce, hcp Be and N₂ molecules.", "The LaN in the mixture lies 12 meV per atom below a measured form, which is in space group Fm-3m (COD 1537959).", "No moments survive from a start with parallel spins.", "The band gap is indirect, from the zone-boundary point k = (0, 0, 0.5) to Γ. The least direct gap lies at Γ. Here k is in the reciprocal axes of the conventional cell.", "At its size, the gap in r²SCAN is typically 20 to 40% too narrow, by our tests, and can be under half the real one."]}, "run_times": {"relaxation_and_ground_state": ["The learned potential PET-MAD, first guess at the structure, which DFT may not use (12 atoms): 12 s on 4 vCPUs (AMD EPYC).", "r²SCAN single point, 2 runs (12 atoms): 17 s (60 k-points, spin-polarised) and 23 s (210 k-points) on 4 vCPUs (Intel Xeon).", "r²SCAN relaxation (12 atoms, 60 k-points, 6 steps): 18 s on 4 vCPUs (Intel Xeon).", "r²SCAN single point with band energies (12 atoms, 60 k-points, bands at 124 k-points): 9 s on 16 vCPUs (Intel Xeon).", "r²SCAN single point with band energies, 3 runs (12 atoms, 60 k-points): from 26 s (bands at 8 k-points) to 35 s (bands at 38 k-points) on 4 vCPUs (Intel Xeon), summing to 87 s.", "Together these used 13 vCPU-minutes."]}}